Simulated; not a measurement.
{"material": "amorphous Si₅₅Ca₃₆Mg₉ oxide", "family": "silicate glasses and oxynitrides", "design": {"base": "Si", "second": "Mg", "second_percent": 9, "third": "Ca", "third_percent": 36, "fourth": null, "fourth_percent": 0, "nitrogen": 0}, "nominal_atomic_percent": {"Ca": 14.12, "Mg": 3.53, "O": 60.78, "Si": 21.57}, "method": "One cell of this glass, which learned potentials quenched from the melt and DFT then relaxed. One cell's values scatter about the glass's. Springs kept the hot anions from pairing. So fast a quench leaves more disorder than a real glass has, and the composition may really crystallise or unmix. VASP then calculated the cells in r²SCAN+rVV10 at one k-point, without spin. A learned potential proposes how the ions follow a strain or a field, and directions in which it slides are pinned. That can leave one cell's modulus a fifth too high. The moduli are Voigt's averages, an upper bound. Neighbours are counted within 1.32 times the cation's usual distance to its three nearest anions, and their means are over the cations. The mean bond length averages each kind of bond's median. The formation energy is from the elements' crystals and molecules, with no correction. The electrons' responses are plain r²SCAN's. The spectrum is of independent electrons on a finer mesh, with the empty bands raised by HSE06's shift. Tauc's line is fitted where α is 30,000 to 200,000 per cm, and no gap is given where it ends well below the cells' lowest transitions. The index is at 633 nm, from ε∞ in a finite field, with that spectrum's dispersion.", "check_against_measurements": {"summary": "Against measurements on dense films and bulk glasses of oxides and oxynitrides, this method's mean error, and its root-mean-square error in a change, were: density 1% low and 5% (45 cases); Young's modulus 18% low and 21% (29 cases); index 1% high and 3% (34 cases); dielectric constant κ 3% low and 37% (76 cases); Tauc gap 13% low and 23% (31 cases, and 1 with no value). Over amorphous materials of all sorts, they were 1% high and 2% for 50 bond lengths, and 1% high and 13% for 53 coordination numbers. No formation energy or thermal conductivity was compared.", "properties": {"density": {"bar": "met", "least_change_taken_as_resolved": "12%"}, "Young's modulus": {"bar": "missed, with an error in a change of 21% (23% among films), against a bar of 11% and 64% for predicting no change", "least_change_taken_as_resolved": "26%"}, "refractive index": {"bar": "missed, with an error in a change of 4.1% among films, against a bar of 3.5% and 19% for predicting no change", "least_change_taken_as_resolved": "7%"}, "dielectric constant κ": {"bar": "missed, with an error in a change of 37% (45% among films), against a bar of 15% and 90% for predicting no change", "least_change_taken_as_resolved": "57%"}, "Tauc gap": {"bar": "missed, with an error in a change of 23%, against a bar of 9% and 39% for predicting no change", "least_change_taken_as_resolved": "26%"}, "mean bond length": {"bar": "missed, with an error in a change of 2.7% among films, against a bar of 2% and 22% for predicting no change", "least_change_taken_as_resolved": "4%"}, "mean coordination number": {"bar": "missed, with an error in a change of 13% (15% among films), against a bar of 10% and 69% for predicting no change", "least_change_taken_as_resolved": "17%"}}}, "atoms_in_the_cell": {"Ca": 14, "Mg": 4, "O": 60, "Si": 21}, "density_g_per_cm3": 2.731, "youngs_modulus_gpa": 82.688, "mean_coordination": 4.872, "mean_bond_length_angstrom": 2.013, "formation_energy_ev_per_atom": -3.156, "static_dielectric_constant": 7.57, "refractive_index": 1.609, "tauc_gap_ev": 6.27, "bulk_modulus_gpa": 64.611, "shear_modulus_gpa": 32.132, "electronic_dielectric_constant": 2.551, "hse06_gap_between_levels_at_gamma_ev": 5.69, "failures": [], "structure_from_the_learned_potential": {"cubic_cell_side_angstrom": 11.05, "positions_angstrom": {"Ca": [[0.643, 6.252, 2.548], [6.016, 4.792, 1.65], [7.825, 2.827, 10.619], [5.58, 10.577, 3.826], [2.054, 0.863, 3.371], [3.607, 10.171, 0.037], [1.168, 2.466, 0.093], [3.718, 2.332, 6.669], [10.316, 5.509, 10.364], [0.856, 3.979, 5.24], [0.828, 8.309, 5.775], [10.513, 0.343, 5.933], [6.132, 4.394, 7.567], [9.88, 0.256, 9.31]], "Mg": [[7.676, 7.704, 1.91], [1.626, 7.612, 9.517], [7.351, 8.058, 4.906], [4.847, 1.661, 1.523]], "O": [[5.741, 1.817, 3.328], [10.289, 4.202, 7.218], [3.902, 1.211, 10.72], [7.122, 4.025, 3.754], [2.206, 9.448, 9.497], [5.49, 8.52, 5.052], [3.986, 5.686, 0.315], [3.088, 8.983, 6.077], [3.108, 2.55, 2.048], [7.989, 3.684, 8.479], [1.973, 4.754, 3.304], [4.569, 7.947, 10.234], [0.261, 10.117, 7.768], [8.981, 7.202, 0.261], [10.77, 6.226, 5.652], [5.623, 3.194, 5.768], [7.645, 6.59, 3.611], [4.995, 8.68, 7.693], [8.206, 4.599, 1.004], [0.66, 7.555, 0.435], [5.931, 7.031, 1.351], [10.223, 8.655, 2.387], [5.586, 3.064, 0.188], [3.889, 5.593, 8.711], [1.52, 10.755, 5.23], [1.028, 0.77, 9.634], [8.301, 5.274, 5.818], [5.759, 10.942, 1.145], [8.923, 8.872, 9.122], [4.999, 2.731, 8.616], [9.563, 4.832, 3.401], [7.854, 0.626, 10.484], [7.808, 9.193, 3.359], [10.14, 3.14, 9.735], [10.868, 4.472, 1.213], [1.844, 7.004, 7.633], [9.989, 9.407, 4.92], [4.622, 4.168, 3.448], [2.661, 0.209, 7.559], [1.5, 9.752, 1.591], [5.989, 9.947, 9.73], [2.692, 2.677, 4.625], [9.427, 0.126, 3.03], [10.245, 9.678, 0.024], [1.823, 7.977, 3.571], [9.602, 1.662, 7.554], [3.447, 8.054, 1.438], [2.518, 4.458, 6.764], [9.27, 6.463, 8.042], [7.969, 8.283, 6.662], [1.604, 5.677, 10.045], [4.176, 0.331, 5.477], [9.186, 2.521, 2.102], [4.153, 6.563, 6.354], [10.795, 2.009, 4.279], [6.865, 7.397, 8.95], [3.561, 10.165, 2.914], [7.678, 9.291, 0.493], [3.095, 3.538, 10.226], [0.43, 1.301, 1.823]], "Si": [[0.183, 8.929, 1.1], [8.245, 7.773, 8.096], [2.905, 10.617, 6.039], [4.487, 8.16, 6.231], [9.706, 5.629, 6.659], [10.265, 1.514, 2.831], [1.53, 10.657, 8.638], [2.61, 8.923, 2.582], [5.643, 8.482, 9.119], [9.379, 9.624, 3.473], [8.16, 5.196, 4.182], [9.493, 3.117, 8.223], [4.462, 2.576, 10.107], [3.055, 3.577, 3.317], [6.806, 10.609, 11.029], [3.091, 5.14, 10.072], [8.962, 8.677, 10.744], [9.458, 4.108, 1.89], [2.958, 5.886, 7.312], [5.758, 3.174, 4.19], [4.536, 7.191, 0.635]]}}, "structure_relaxed_by_dft": {"cubic_cell_side_angstrom": 11.032, "positions_angstrom": {"Ca": [[0.641, 6.251, 2.543], [6.014, 4.789, 1.656], [7.81, 2.827, 10.603], [5.583, 10.561, 3.802], [2.048, 0.877, 3.354], [3.589, 10.153, 0.052], [1.167, 2.465, 0.089], [3.721, 2.324, 6.672], [10.299, 5.492, 10.332], [0.859, 3.969, 5.236], [0.813, 8.3, 5.784], [10.494, 0.359, 5.912], [6.115, 4.399, 7.561], [9.875, 0.272, 9.3]], "Mg": [[7.671, 7.684, 1.894], [1.615, 7.606, 9.512], [7.32, 8.032, 4.877], [4.841, 1.655, 1.523]], "O": [[5.726, 1.81, 3.329], [10.285, 4.198, 7.221], [3.906, 1.199, 10.705], [7.125, 4.001, 3.754], [2.208, 9.434, 9.487], [5.467, 8.502, 5.026], [3.965, 5.669, 0.332], [3.071, 8.965, 6.063], [3.102, 2.558, 2.041], [7.976, 3.691, 8.464], [1.972, 4.763, 3.309], [4.54, 7.928, 10.219], [0.263, 10.099, 7.75], [8.982, 7.184, 0.246], [10.764, 6.219, 5.641], [5.613, 3.194, 5.772], [7.633, 6.566, 3.591], [4.98, 8.669, 7.676], [8.195, 4.605, 1.001], [0.672, 7.548, 0.428], [5.93, 7.017, 1.338], [10.202, 8.646, 2.378], [5.58, 3.065, 0.195], [3.892, 5.581, 8.705], [1.518, 10.758, 5.211], [1.033, 0.779, 9.614], [8.296, 5.26, 5.813], [5.754, 10.921, 1.161], [8.895, 8.869, 9.092], [4.999, 2.731, 8.602], [9.564, 4.819, 3.395], [7.842, 0.629, 10.468], [7.787, 9.173, 3.344], [10.112, 3.116, 9.731], [10.862, 4.468, 1.201], [1.844, 6.997, 7.629], [9.962, 9.392, 4.921], [4.624, 4.17, 3.45], [2.663, 0.209, 7.542], [1.503, 9.742, 1.587], [5.974, 9.928, 9.723], [2.695, 2.676, 4.618], [9.403, 0.128, 3.03], [10.234, 9.669, 0.012], [1.804, 7.976, 3.577], [9.585, 1.657, 7.536], [3.446, 8.04, 1.457], [2.508, 4.439, 6.768], [9.266, 6.459, 8.037], [7.919, 8.228, 6.64], [1.592, 5.66, 10.02], [4.186, 0.327, 5.466], [9.173, 2.515, 2.084], [4.15, 6.542, 6.345], [10.786, 2.015, 4.261], [6.843, 7.373, 8.95], [3.555, 10.167, 2.908], [7.674, 9.271, 0.492], [3.091, 3.525, 10.212], [0.429, 1.28, 1.804]], "Si": [[0.185, 8.923, 1.094], [8.216, 7.753, 8.084], [2.903, 10.602, 6.02], [4.471, 8.143, 6.216], [9.699, 5.622, 6.654], [10.248, 1.507, 2.816], [1.534, 10.64, 8.623], [2.606, 8.918, 2.591], [5.618, 8.466, 9.108], [9.356, 9.607, 3.469], [8.158, 5.179, 4.176], [9.476, 3.109, 8.211], [4.46, 2.569, 10.092], [3.057, 3.584, 3.313], [6.796, 10.59, 11.019], [3.081, 5.127, 10.061], [8.953, 8.663, 10.713], [9.451, 4.103, 1.881], [2.954, 5.872, 7.308], [5.754, 3.167, 4.193], [4.523, 7.176, 0.64]]}}, "run_times": ["melt and quench on the learned potential PET-MAD-S 1.6, 6 runs (97 to 102 atoms): 3,688 to 5,513 s each on 4 vCPUs (Intel Xeon).", "r²SCAN+rVV10 relaxation in VASP, 6 runs (97 to 102 atoms): 256 to 599 s each on 16 vCPUs (AMD EPYC, Intel Xeon).", "r²SCAN response to a field in VASP, 4 runs (97 to 102 atoms): 799 to 5,297 s each on 16 vCPUs (AMD EPYC, Intel Xeon).", "r²SCAN+rVV10 force constants in VASP, 4 runs (97 to 102 atoms): 527 to 873 s each on 16 vCPUs (AMD EPYC, Intel Xeon).", "r²SCAN+rVV10 elastic constants in VASP, 6 runs (97 to 102 atoms): 700 to 1,202 s each on 16 vCPUs (AMD EPYC, Intel Xeon).", "HSE06 levels in VASP, 4 runs (97 to 102 atoms): 145 to 299 s each on 16 vCPUs (AMD EPYC, Intel Xeon).", "r²SCAN optical spectrum in VASP, 4 runs (97 to 102 atoms): 376 to 685 s each on 16 vCPUs (AMD EPYC, Intel Xeon)."]}